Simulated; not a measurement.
{"formula": "SrLaMgNbO6", "space_group": "I-4", "property": "quasiparticle band gap", "method": {"name": "G₀W₀ from r²SCAN with the DFT code's correction for the incomplete basis and the self-energy's off-diagonal terms, without phonons or spin–orbit coupling, but for the values that name the coupling", "program": "The DFT code, with the basis correction and the off-diagonal terms from", "known_error": "In our tests on 3 compounds of La or Th, G₀W₀ from r²SCAN with the basis correction and the off-diagonal terms missed 3 measured band gaps by 0.4 eV on average (by 7% in the median) and by 0.6 at worst, and was always too wide. Spin–orbit coupling was included in those tests."}, "notes": ["For the gap with spin–orbit coupling, each band edge is moved as the coupling moves it in r²SCAN.", "Excitons absorb light below this gap: by some tens of meV in a covalent semiconductor, by up to several tenths of an eV in an oxide, and by 1 to 4 eV where molecular ions or separate groups, such as NO₂⁻ or VO₄³⁻, hold them.", "Coordinates of k are in the reciprocal axes of the conventional cell."], "structure": {"cell": {"a": 5.595, "c": 8.054}, "sites": [["Sr", "2a", 0, 0, 0], ["La", "2b", 0, 0, 0.5], ["Mg", "2c", 0, 0.5, 0.25], ["Nb", "2d", 0, 0.5, 0.75], ["O", "4f", 0, 0.5, 0.5041], ["O", "8g", 0.1883, 0.1996, 0.7405]], "relaxed_in": "r²SCAN", "starting_structure": "a calculated one from the Alexandria database"}, "values": {"band_gap_eV": 5.59, "gap_type": "indirect, but nearly direct", "valence_top_at": "Γ", "conduction_bottom_at": "zone-boundary point k = (0.5, 0.5, 0)", "least_direct_gap_eV": 5.61, "least_direct_gap_at": "zone-boundary point k = (0.5, 0.5, 0)", "numerical_error_eV": 0.26, "quasiparticle_weight_at_valence_top": 0.76, "quasiparticle_weight_at_conduction_bottom": 0.79, "gap_between_the_same_states_in_r²SCAN_eV": 4.04, "gap_between_the_same_states_with_bare_exchange_eV": 15.3, "band_gap_with_spin_orbit_eV": 5.58, "least_direct_gap_with_spin_orbit_eV": 5.62}, "ground_state": {"method": "r²SCAN", "program": "dft", "energy_above_hull_meV_per_atom": 1, "band_gap_eV": 4.04, "magnetic_order": "none"}, "notes_on_the_results": {"notes": ["Other k-points, in another valley or along a flat band, lie so near an edge in energy that whether the gap is direct is too close to tell. Taken at face value, the valence band is 0.03 eV lower at the zone-boundary point k = (0.5, 0.5, 0) than at Γ, and the conduction band is 0.01 eV higher at a point near k = (0.33, 0.33, 0) than at the zone-boundary point k = (0.5, 0.5, 0).", "On 64 k-points, with the screening and the empty bands cut off at 100 eV, G₀W₀'s gap is an unconverged 5.58 eV between the two states that form the edges with the basis correction, but before the bands mix. Extrapolating the mesh, from 16 and 64 points, changes that by 0.00 eV. The DFT code's own correction for the incomplete basis, taken from two further runs on that finer mesh, one without it and one with it and with the program's own choice of bands and screening cutoff, changes it by +0.12 eV. The self-energy's off-diagonal terms, which let the bands mix, are from one more run on that mesh, with more bands, and change the gap by −0.11 eV. The numerical error is about ±0.26 eV, mostly from the basis. The basis's share of that error isn't measured for this crystal, but is taken as 40% of the correction, and at least 0.25 eV. That of the mixing is taken as 1% of the gap.", "r²SCAN can mix the empty f levels of La with the d levels, which the off-diagonal terms can undo.", "The weights Z, the gaps between the same states and any remark on the bands' order are for the states before they mix.", "The compact f levels of La converge very slowly with the basis in GW, so where they form a band edge, the gap rests on the DFT code's correction for that basis, and may be off by a few tenths of an eV.", "Spin–orbit coupling changes r²SCAN's gap by under 0.02 eV.", "The quasiparticle equation is linearised, but for the off-diagonal terms' effect, which is the difference between its roots with and without them. The weights Z are from the runs without the basis correction.", "The DFT code gives the quasiparticle levels and their correction for the basis, and our own scripts extrapolate them in k-points and interpolate them onto a denser mesh of k-points."]}, "run_times": {"this_property": ["G₀W₀@r²SCAN quasiparticle energies with their ground state, 2 runs (10 atoms, 326 bands, 100 eV screening cutoff): 15 s (16 k-points) and 94 s (4×4×4 k-mesh) on 4 vCPUs (Intel Xeon).", "r²SCAN single point with band energies (10 atoms, 4×4×4 k-mesh, bands at 7 k-points): 7 s on 4 vCPUs (Intel Xeon).", "G₀W₀@r²SCAN quasiparticle energies without the basis correction, with their ground state (10 atoms, 4×4×4 k-mesh, 326 bands, 100 eV screening cutoff): 57 s on 4 vCPUs (Intel Xeon).", "G₀W₀@r²SCAN quasiparticle energies with the basis correction, with their ground state (10 atoms, 4×4×4 k-mesh, 238 bands, 100 eV screening cutoff): 66 s on 4 vCPUs (Intel Xeon).", "G₀W₀@r²SCAN quasiparticle energies with the basis correction and off-diagonal terms, with their ground state (10 atoms, 4×4×4 k-mesh, 299 bands, 100 eV screening cutoff): 5.3 min on 4 vCPUs (Intel Xeon).", "r²SCAN+SOC single point with band energies (10 atoms, 4×4×4 k-mesh, with a search for the band edges over many further k-points): 12 s on 16 vCPUs (Intel Xeon).", "Together these used 40 vCPU-minutes."]}}